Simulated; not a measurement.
{"material": "amorphous Al₅₀B₅₀ oxynitride with 23% N", "family": "silicate glasses and oxynitrides", "design": {"base": "Al", "second": "B", "second_percent": 50, "third": null, "third_percent": 0, "fourth": null, "fourth_percent": 0, "nitrogen": 23}, "nominal_atomic_percent": {"Al": 21.32, "B": 21.32, "N": 13.19, "O": 44.17}, "method": "One cell of this glass, which learned potentials quenched from the melt and DFT then relaxed. One cell's values scatter about the glass's. Springs kept the hot anions from pairing. So fast a quench leaves more disorder than a real glass has, and the composition may really crystallise or unmix. VASP then calculated the cells in r²SCAN+rVV10 at one k-point, without spin. A cell counts as relaxed if no force is over 0.15 eV/Å. A learned potential proposes how the ions follow a strain or a field, and directions in which it slides are pinned. That can leave one cell's modulus a fifth too high. The moduli are Voigt's averages, an upper bound. Neighbours are counted within 1.32 times the cation's usual distance to its three nearest anions, and their means are over the cations. The mean bond length averages each kind of bond's median. The formation energy is from the elements' crystals and molecules, whose runs had their own cutoff and k-meshes, with no correction. The electrons' responses are plain r²SCAN's. The spectrum is of independent electrons on a finer mesh, with the empty bands raised by HSE06's shift. Tauc's line is fitted where α is 30,000 to 200,000 per cm, and no gap is given where it ends well below the cells' lowest transitions. The index is at 633 nm, from ε∞ in a finite field, with that spectrum's dispersion.", "check_against_measurements": {"summary": "Against measurements on dense films and bulk glasses of oxides and oxynitrides, this method's mean error, and its root-mean-square error in a change, were: density 1% low and 5% (45 cases); Young's modulus 18% low and 21% (29 cases); index 1% high and 3% (34 cases); dielectric constant κ 3% low and 37% (76 cases); Tauc gap 13% low and 23% (31 cases, and 1 with no value). Over amorphous materials of all sorts, they were 1% high and 2% for 50 bond lengths, and 1% high and 13% for 53 coordination numbers. No formation energy or thermal conductivity was compared.", "properties": {"density": {"bar": "met", "least_change_taken_as_resolved": "12%"}, "Young's modulus": {"bar": "missed, with an error in a change of 21% (23% among films), against a bar of 11% and 64% for predicting no change", "least_change_taken_as_resolved": "26%"}, "refractive index": {"bar": "missed, with an error in a change of 4.1% among films, against a bar of 3.5% and 19% for predicting no change", "least_change_taken_as_resolved": "7%"}, "dielectric constant κ": {"bar": "missed, with an error in a change of 37% (45% among films), against a bar of 15% and 90% for predicting no change", "least_change_taken_as_resolved": "57%"}, "Tauc gap": {"bar": "missed, with an error in a change of 23%, against a bar of 9% and 39% for predicting no change", "least_change_taken_as_resolved": "26%"}, "mean bond length": {"bar": "missed, with an error in a change of 2.7% among films, against a bar of 2% and 22% for predicting no change", "least_change_taken_as_resolved": "4%"}, "mean coordination number": {"bar": "missed, with an error in a change of 13% (15% among films), against a bar of 10% and 69% for predicting no change", "least_change_taken_as_resolved": "17%"}}}, "atoms_in_the_cell": {"Al": 22, "B": 21, "N": 13, "O": 45}, "density_g_per_cm3": 2.588, "youngs_modulus_gpa": 110.229, "mean_coordination": 3.791, "mean_bond_length_angstrom": 1.659, "formation_energy_ev_per_atom": -2.439, "bulk_modulus_gpa": 81.289, "shear_modulus_gpa": 43.261, "failures": [], "structure_from_the_learned_potential": {"cubic_cell_side_angstrom": 10.357, "positions_angstrom": {"Al": [[5.855, 4.448, 9.198], [8.023, 8.711, 5.78], [2.12, 3.69, 5.235], [0.705, 5.997, 0.11], [6.31, 9.917, 9.223], [4.543, 7.9, 7.211], [0.37, 9.954, 4.852], [1.642, 1.282, 6.957], [8.36, 6.255, 10.05], [8.8, 8.644, 2.843], [4.923, 1.539, 0.721], [5.131, 0.016, 6.292], [9.56, 2.449, 5.898], [7.425, 4.268, 4.486], [7.806, 1.955, 9.613], [8.542, 4.52, 7.704], [2.723, 6.239, 8.873], [5.091, 2.467, 3.713], [2.063, 1.332, 10.092], [1.174, 3.503, 8.34], [6.511, 3.1, 6.787], [1.722, 7.209, 5.98]], "B": [[9.849, 8.731, 0.225], [3.619, 3.717, 9.734], [1.208, 4.482, 2.312], [2.83, 8.03, 3.25], [2.941, 9.526, 5.293], [7.281, 0.827, 6.981], [5.92, 7.161, 5.023], [9.514, 7.191, 7.478], [4.307, 10.139, 3.362], [9.474, 3.692, 1.061], [2.147, 5.801, 4.182], [3.629, 1.383, 5.004], [8.803, 9.57, 8.393], [3.477, 7.406, 0.682], [0.488, 0.078, 1.946], [7.257, 6.434, 2.521], [4.91, 7.125, 2.739], [9.976, 3.303, 3.654], [5.954, 7.257, 10.136], [6.374, 9.95, 2.244], [6.219, 5.458, 6.659]], "N": [[3.656, 7.477, 2.105], [1.981, 7.164, 4.014], [7.36, 3.446, 8.639], [10.324, 3.722, 2.337], [4.79, 0.759, 4.384], [7.892, 0.359, 8.324], [2.974, 0.59, 5.95], [5.745, 6.775, 6.423], [3.142, 9.365, 3.745], [6.573, 5.981, 9.944], [7.509, 4.871, 6.212], [5.079, 10.084, 2.144], [8.884, 8.51, 7.429]], "O": [[5.072, 2.625, 2.058], [9.967, 3.529, 7.349], [6.722, 8.404, 10.038], [5.422, 4.529, 7.356], [1.117, 1.475, 8.599], [7.066, 7.779, 4.628], [7.963, 1.939, 6.378], [2.26, 5.431, 5.535], [3.854, 5.001, 9.317], [6.977, 10.087, 6.05], [3.428, 2.685, 4.589], [0.154, 6.834, 6.666], [2.039, 4.608, 3.46], [6.441, 0.98, 10.318], [8.731, 3.076, 4.196], [2.371, 3.151, 9.811], [9.311, 8.944, 4.533], [1.625, 9.02, 5.74], [10.106, 9.173, 1.564], [0.496, 0.295, 3.265], [4.924, 6.863, 4.102], [8.876, 2.601, 0.579], [9.847, 7.362, 0.029], [9.537, 9.588, 9.617], [0.143, 0.918, 6.022], [8.945, 6.171, 8.311], [6.085, 7.053, 2.069], [1.624, 5.183, 1.293], [1.212, 5.281, 8.879], [2.252, 7.208, 10.33], [4.134, 8.88, 5.825], [0.503, 3.141, 4.722], [1.008, 0.794, 0.985], [7.631, 9.863, 2.417], [7.238, 5.235, 3.104], [9.477, 4.932, 0.343], [2.101, 3.038, 6.879], [2.926, 7.204, 7.452], [8.426, 7.076, 2.196], [6.055, 3.265, 4.888], [4.809, 3.086, 9.916], [5.186, 9.377, 7.962], [3.616, 0.711, 10.295], [4.53, 7.409, 10.127], [5.854, 1.44, 7.157]]}}, "structure_relaxed_by_dft": {"cubic_cell_side_angstrom": 10.339, "positions_angstrom": {"Al": [[5.849, 4.431, 9.186], [8.012, 8.689, 5.757], [2.13, 3.697, 5.231], [0.705, 5.989, 0.102], [6.311, 9.888, 9.221], [4.529, 7.896, 7.203], [0.365, 9.931, 4.851], [1.636, 1.271, 6.956], [8.346, 6.25, 10.059], [8.787, 8.604, 2.83], [4.905, 1.526, 0.719], [5.123, 0.016, 6.288], [9.553, 2.44, 5.891], [7.425, 4.262, 4.474], [7.797, 1.947, 9.606], [8.536, 4.513, 7.701], [2.729, 6.244, 8.862], [5.073, 2.48, 3.713], [2.054, 1.324, 10.075], [1.173, 3.504, 8.325], [6.503, 3.094, 6.772], [1.707, 7.194, 5.975]], "B": [[9.848, 8.72, 0.229], [3.611, 3.707, 9.724], [1.223, 4.478, 2.304], [2.801, 8.035, 3.231], [2.941, 9.511, 5.283], [7.271, 0.824, 6.97], [5.895, 7.153, 5.004], [9.491, 7.178, 7.465], [4.301, 10.127, 3.35], [9.467, 3.678, 1.068], [2.154, 5.805, 4.163], [3.635, 1.381, 5.018], [8.786, 9.556, 8.379], [3.46, 7.413, 0.671], [0.486, 0.095, 1.962], [7.227, 6.402, 2.486], [4.877, 7.104, 2.721], [9.982, 3.286, 3.644], [5.947, 7.232, 10.137], [6.373, 9.939, 2.223], [6.22, 5.467, 6.654]], "N": [[3.633, 7.48, 2.092], [1.958, 7.163, 3.996], [7.356, 3.434, 8.625], [10.325, 3.71, 2.332], [4.784, 0.768, 4.371], [7.873, 0.361, 8.312], [2.981, 0.588, 5.962], [5.731, 6.775, 6.409], [3.122, 9.37, 3.73], [6.56, 5.958, 9.945], [7.506, 4.872, 6.203], [5.076, 10.072, 2.133], [8.869, 8.497, 7.417]], "O": [[5.016, 2.62, 2.056], [9.954, 3.523, 7.336], [6.719, 8.386, 10.049], [5.423, 4.526, 7.349], [1.099, 1.473, 8.593], [7.052, 7.755, 4.602], [7.953, 1.935, 6.358], [2.273, 5.437, 5.527], [3.847, 4.993, 9.309], [6.964, 10.061, 6.035], [3.444, 2.694, 4.611], [0.132, 6.804, 6.634], [2.055, 4.599, 3.454], [6.432, 0.97, 10.317], [8.734, 3.077, 4.195], [2.359, 3.14, 9.807], [9.305, 8.905, 4.512], [1.619, 9.002, 5.742], [10.103, 9.154, 1.576], [0.482, 0.326, 3.28], [4.898, 6.844, 4.087], [8.863, 2.582, 0.594], [9.842, 7.352, 0.026], [9.528, 9.582, 9.609], [0.14, 0.909, 6.021], [8.922, 6.164, 8.312], [6.049, 7.013, 2.043], [1.631, 5.193, 1.29], [1.223, 5.274, 8.858], [2.232, 7.222, 10.304], [4.15, 8.863, 5.801], [0.526, 3.124, 4.718], [1.012, 0.804, 0.997], [7.631, 9.834, 2.401], [7.234, 5.207, 3.079], [9.469, 4.915, 0.338], [2.103, 3.033, 6.874], [2.908, 7.212, 7.441], [8.39, 7.056, 2.139], [6.055, 3.264, 4.882], [4.801, 3.068, 9.896], [5.176, 9.369, 7.962], [3.608, 0.693, 10.263], [4.513, 7.398, 10.093], [5.837, 1.444, 7.138]]}}, "run_times": ["melt and quench on the learned potential PET-MAD-S 1.6 (with VASP's single points, to correct its pressure), 6 runs (101 to 103 atoms): 6,240 to 7,419 s each on 4 vCPUs (AMD EPYC).", "r²SCAN+rVV10 relaxation in VASP, 6 runs (101 to 103 atoms): 210 to 374 s each on 16 vCPUs (AMD EPYC, Intel Xeon).", "r²SCAN response to a field in VASP, 4 runs (101 to 103 atoms): 415 to 1,169 s each on 16 vCPUs (AMD EPYC, Intel Xeon).", "r²SCAN+rVV10 force constants in VASP, 4 runs (101 to 103 atoms): 338 to 558 s each on 16 vCPUs (AMD EPYC, Intel Xeon).", "r²SCAN+rVV10 elastic constants in VASP, 6 runs (101 to 103 atoms): 557 to 773 s each on 16 vCPUs (AMD EPYC, Intel Xeon).", "HSE06 levels in VASP, 4 runs (101 to 103 atoms): 90 to 123 s each on 16 vCPUs (AMD EPYC, Intel Xeon).", "r²SCAN optical spectrum in VASP, 4 runs (101 to 103 atoms): 359 to 457 s each on 16 vCPUs (AMD EPYC, Intel Xeon)."]}